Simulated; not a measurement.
{"material": "amorphous SiO₂/largely crystalline HfO₂ with an oxide layer of 50% Ac and 50% P", "family": "dipole layers between amorphous silica and largely crystalline hafnia", "design": {"dopant": "P", "codopant": "Ac", "share": 50}, "added_cations_1e14_per_cm2": {"Ac": 3.63, "P": 3.63}, "method": "Learned potentials made this structure. NEP89 quenched the two films, and PET-MAD relaxed them, and then, with every mass set to 25 u, melted the middle of the stack at 5000 K, held it at 3200 K for 4.5 ps, cooled it to 1400 K in 9 ps and then to 100 K, and relaxed it. r²SCAN at 500 eV (PAW, Γ point, dipole correction) then relaxed it for up to 12 steps, towards 0.12 eV/Å. Atoms tagged 0 stayed where the potentials put them, and those tagged 2 moved as one body. The undoped stacks' and crystalline oxides' values were calculated beforehand in the DFT code, with the same PAW files. A threshold shift is the vacuum step of a blank, which is the same stack with a layer of HfO₂, less this stack's. In trials with P alone, no chain of bonds joined the silica to the hafnia in 3 of 16 cells. The shift of such a cell is that of two separate faces with the oxide between them, and not of a bonded gate stack.", "check_against_measurements": "This method missed its check: for six elements, differences between mean shifts were 0.32 V off, where 0.25 was allowed and predicting no change gives 0.44. That supports a large change's direction, and not its size. The other quantities are unchecked. No measured shift was compared for Ac. No measured shift was compared for P.", "limits": "There is no silicon channel, gate metal or fixed charge, and the layer was put at the interface by hand. The potentials have no explicit long-range electrostatics. PET-MAD's energies favour large dipoles more than r²SCAN's do, so it probably exaggerates differences between layers. The slab's free faces can set its gap. The melt's height is fixed by an assumed volume for each oxide, which the added thickness mostly repeats.", "note": "This is one small glass. Its step scatters from glass to glass by 0.6 to 1.2 V, depending on the layer, so only the mean of many is a prediction. A state's shares are as the DFT code divides it among the atoms, and another division would give other shares.", "zero_of_the_shifts": "The blank only adds HfO₂ to HfO₂, which should shift nothing, yet its vacuum step lies 0.26 ± 0.05 V from that of the stack with no layer, for an unknown cause. So the zero of these shifts is unsure by about that much, and those from the blank were mostly more negative than the measured ones.", "threshold_shift_of_all_cells_V": {"mean": -0.328, "standard_error": 0.091, "cells": 127, "mean_from_the_stack_with_no_layer": -0.067}, "r2SCAN": {"vacuum_step_hafnia_less_silica_eV": -0.985, "slab_gap_eV": 4.06, "highest_filled_state_shares": {"O": 0.95, "Si": 0.0, "Hf": 0.04, "P": 0.0, "Ac": 0.0}, "lowest_empty_state_shares": {"O": 0.57, "Si": 0.02, "Hf": 0.26, "P": 0.02, "Ac": 0.12}, "threshold_shift_V": -0.291, "largest_force_left_eV_per_angstrom": 0.25, "dopants": {"Ac": {"effective_coordination_number": 5.38, "oxygen_bond_angstrom": 2.511, "share_of_its_oxygens_on_Si": 0.53, "share_of_its_oxygens_on_Hf": 0.42}, "P": {"effective_coordination_number": 3.92, "oxygen_bond_angstrom": 1.537, "share_of_its_oxygens_on_Si": 0.31, "share_of_its_oxygens_on_Hf": 0.44}}, "Si_O_Si_bridges": 39, "oxygens_on_one_Si": 18, "O_O_bonds": 0}, "structure_from_the_learned_potentials": {"cell_angstrom": [10.5, 10.5, 30.0], "elements": "O O O O O O Si O Si Si Si O O O O O Si Si Si O O O O O O Si Si Si O O O Si O O O O Si O O O O Si O O O O Si Si O O Si Si O O Si O O O O O Si Si Si Si O O O Si O O O Si O O Hf O O Hf Hf Hf O O O Hf O O O O Hf O O O Hf O O Hf O O O O Hf O Hf O O Hf O O O O O O Hf Hf Hf O Hf Hf O O O Hf Hf O Hf O O O Hf O Hf O O O O O O O O Hf Hf O O Hf P O Ac P O O O O O O O Ac O O Ac O O P O P O O Ac O", "tags": "010001100100101110101101100111011110100001101111011100001100000110101010222211121121122122122121222111221222211122111111122211121211212121222211111111111111111111111111", "positions_angstrom": [[2.609, 7.785, 8.238], [5.637, 4.725, 13.503], [5.663, 5.964, 8.455], [4.306, 8.141, 6.29], [8.296, 1.01, 6.126], [6.866, 2.784, 14.742], [1.971, 2.838, 12.963], [8.242, 5.737, 7.45], [5.286, 4.387, 8.388], [9.595, 3.208, 11.942], [10.488, 8.053, 6.404], [6.395, 3.799, 7.379], [0.282, 4.894, 21.072], [2.153, 3.563, 5.67], [5.082, 4.083, 9.942], [1.274, 9.663, 9.507], [1.118, 5.952, 16.092], [8.825, 5.439, 5.963], [1.255, 8.07, 9.124], [3.838, 4.085, 7.727], [6.764, 9.864, 10.15], [7.371, 5.754, 16.701], [0.274, 1.742, 5.959], [4.976, 6.693, 15.865], [7.958, 8.399, 12.042], [6.728, 1.001, 6.456], [0.624, 3.317, 6.204], [4.149, 9.235, 12.542], [5.462, 8.365, 12.915], [4.538, 0.262, 12.344], [6.477, 1.127, 8.084], [5.741, 0.234, 9.209], [8.848, 9.604, 16.292], [7.804, 7.38, 9.635], [4.829, 1.247, 10.068], [6.797, 8.0, 7.474], [0.568, 3.281, 9.417], [1.538, 8.068, 5.886], [9.853, 0.628, 8.154], [2.889, 5.972, 6.214], [6.051, 10.086, 6.032], [6.605, 6.838, 15.819], [0.696, 1.66, 9.888], [4.785, 4.361, 5.31], [3.131, 9.29, 13.917], [1.741, 4.155, 10.022], [4.586, 1.708, 11.599], [0.028, 0.195, 9.532], [9.567, 6.902, 5.666], [9.658, 3.559, 10.347], [7.99, 8.827, 10.43], [7.008, 8.354, 13.341], [9.976, 4.324, 5.634], [4.895, 9.647, 8.354], [7.15, 6.618, 8.267], [6.222, 2.207, 5.473], [3.204, 8.48, 11.544], [1.181, 7.138, 10.424], [7.487, 4.775, 5.2], [0.604, 3.731, 7.758], [3.409, 4.463, 6.192], [5.507, 8.925, 7.036], [6.265, 3.812, 5.759], [6.656, 3.479, 13.246], [7.256, 7.08, 14.329], [0.049, 7.833, 8.055], [0.58, 3.665, 12.55], [2.859, 7.511, 6.654], [8.206, 3.792, 12.663], [9.984, 9.557, 6.054], [9.371, 9.725, 10.286], [9.77, 0.587, 6.547], [8.907, 3.548, 22.785], [1.914, 8.798, 22.792], [7.158, 10.212, 23.271], [3.658, 1.152, 24.8], [2.977, 6.111, 13.08], [3.908, 5.167, 14.558], [3.553, 3.854, 17.841], [5.409, 2.299, 24.373], [5.066, 9.548, 18.877], [8.924, 4.66, 18.619], [3.663, 8.844, 24.751], [5.282, 1.907, 15.844], [3.568, 4.588, 21.206], [1.911, 6.077, 22.983], [7.16, 6.403, 24.795], [7.25, 9.759, 20.997], [7.159, 4.962, 23.269], [1.91, 3.549, 22.788], [3.238, 2.625, 19.603], [5.412, 3.546, 22.786], [3.659, 10.211, 23.274], [7.187, 7.226, 20.936], [8.909, 8.796, 22.789], [4.435, 8.069, 17.635], [0.161, 6.403, 24.797], [5.408, 0.825, 22.985], [7.16, 1.154, 24.795], [0.005, 10.1, 21.089], [10.486, 5.815, 19.277], [5.167, 4.452, 18.756], [8.908, 2.3, 24.37], [3.661, 3.594, 24.745], [2.642, 5.339, 16.356], [1.912, 7.548, 24.375], [1.91, 0.826, 22.984], [0.159, 1.154, 24.798], [3.661, 6.401, 24.796], [2.736, 3.592, 14.133], [5.639, 1.721, 20.23], [8.808, 7.218, 19.104], [0.16, 10.213, 23.273], [3.66, 4.962, 23.269], [8.766, 8.497, 20.741], [4.262, 1.774, 17.553], [5.258, 3.606, 20.66], [2.262, 8.516, 20.588], [3.809, 7.447, 20.897], [3.887, 0.991, 14.79], [6.916, 4.681, 20.845], [5.41, 7.549, 24.371], [1.91, 2.299, 24.373], [0.159, 8.844, 24.748], [5.548, 8.432, 20.674], [0.45, 7.619, 20.305], [5.692, 7.11, 18.855], [8.91, 0.823, 22.983], [4.158, 0.786, 19.472], [5.408, 8.797, 22.786], [7.243, 5.85, 19.23], [1.802, 10.433, 19.409], [5.41, 6.074, 22.98], [1.726, 4.573, 18.849], [7.157, 8.845, 24.745], [4.654, 3.772, 16.067], [7.16, 3.596, 24.747], [0.59, 1.963, 20.35], [0.157, 3.596, 24.744], [0.159, 4.964, 23.27], [8.91, 7.549, 24.374], [8.91, 6.076, 22.983], [3.735, 10.075, 21.104], [1.808, 3.629, 20.696], [3.195, 10.182, 15.211], [6.712, 0.466, 16.399], [1.159, 7.918, 12.797], [10.331, 0.979, 13.633], [2.681, 8.116, 18.459], [1.359, 1.362, 13.373], [0.506, 6.584, 17.474], [0.102, 4.812, 15.585], [9.92, 0.255, 18.788], [10.304, 9.971, 13.553], [9.81, 1.666, 14.875], [8.828, 3.677, 16.298], [4.122, 9.479, 16.186], [1.823, 10.371, 15.767], [3.347, 5.588, 10.68], [7.239, 9.663, 14.346], [3.176, 2.522, 11.852], [0.422, 0.529, 19.895], [5.878, 2.436, 12.267], [7.419, 9.71, 15.911], [1.159, 7.29, 15.164], [6.672, 8.428, 16.482], [0.481, 9.015, 17.21], [9.568, 1.585, 12.356]]}, "structure_after_r2SCAN": {"cell_angstrom": [10.5, 10.5, 30.0], "elements": "O O O O O O Si O Si Si Si O O O O O Si Si Si O O O O O O Si Si Si O O O Si O O O O Si O O O O Si O O O O Si Si O O Si Si O O Si O O O O O Si Si Si Si O O O Si O O O Si O O Hf O O Hf Hf Hf O O O Hf O O O O Hf O O O Hf O O Hf O O O O Hf O Hf O O Hf O O O O O O Hf Hf Hf O Hf Hf O O O Hf Hf O Hf O O O Hf O Hf O O O O O O O O Hf Hf O O Hf P O Ac P O O O O O O O Ac O O Ac O O P O P O O Ac O", "tags": "010001100100101110101101100111011110100001101111011100001100000110101010222211121121122122122121222111221222211122111111122211121211212121222211111111111111111111111111", "positions_angstrom": [[2.609, 7.785, 8.238], [5.75, 4.716, 13.338], [5.663, 5.964, 8.455], [4.306, 8.141, 6.29], [8.296, 1.01, 6.126], [6.984, 2.754, 14.592], [2.003, 2.78, 12.826], [8.242, 5.737, 7.45], [5.286, 4.387, 8.388], [9.633, 3.169, 11.827], [10.488, 8.053, 6.404], [6.395, 3.799, 7.379], [0.479, 4.703, 20.852], [2.153, 3.563, 5.67], [5.137, 4.059, 9.93], [1.308, 9.669, 9.477], [1.247, 5.775, 15.883], [8.825, 5.439, 5.963], [1.257, 8.077, 9.112], [3.838, 4.085, 7.727], [6.809, 9.846, 10.108], [7.52, 5.726, 16.596], [0.274, 1.742, 5.959], [5.136, 6.609, 15.687], [8.053, 8.373, 11.965], [6.728, 1.001, 6.456], [0.624, 3.317, 6.204], [4.23, 9.106, 12.38], [5.532, 8.216, 12.778], [4.674, 0.123, 12.215], [6.477, 1.127, 8.084], [5.767, 0.214, 9.196], [8.964, 9.536, 16.046], [7.834, 7.365, 9.609], [4.85, 1.235, 10.008], [6.797, 8.0, 7.474], [0.632, 3.284, 9.395], [1.538, 8.068, 5.886], [9.853, 0.628, 8.154], [2.889, 5.972, 6.214], [6.051, 10.086, 6.032], [6.759, 6.783, 15.68], [0.757, 1.655, 9.855], [4.785, 4.361, 5.31], [3.196, 9.195, 13.735], [1.802, 4.144, 10.009], [4.614, 1.613, 11.55], [0.068, 0.205, 9.511], [9.567, 6.902, 5.666], [9.692, 3.545, 10.246], [8.046, 8.822, 10.375], [7.071, 8.288, 13.225], [9.976, 4.324, 5.634], [4.895, 9.647, 8.354], [7.15, 6.618, 8.267], [6.222, 2.207, 5.473], [3.319, 8.372, 11.337], [1.145, 7.118, 10.377], [7.487, 4.775, 5.2], [0.604, 3.731, 7.758], [3.409, 4.463, 6.192], [5.507, 8.925, 7.036], [6.265, 3.812, 5.759], [6.728, 3.445, 13.109], [7.424, 7.03, 14.203], [0.049, 7.833, 8.055], [0.603, 3.601, 12.449], [2.859, 7.511, 6.654], [8.248, 3.769, 12.505], [9.984, 9.557, 6.054], [9.414, 9.721, 10.238], [9.77, 0.587, 6.547], [9.098, 3.401, 22.516], [2.105, 8.652, 22.523], [7.348, 10.066, 23.001], [3.848, 1.006, 24.53], [3.073, 6.112, 12.982], [4.021, 5.112, 14.374], [3.668, 3.688, 17.596], [5.6, 2.153, 24.104], [5.282, 9.414, 18.637], [9.094, 4.58, 18.47], [3.853, 8.697, 24.481], [5.388, 1.79, 15.572], [3.722, 4.412, 20.932], [2.101, 5.93, 22.713], [7.351, 6.257, 24.525], [7.39, 9.682, 20.776], [7.35, 4.816, 23.0], [2.1, 3.402, 22.518], [3.361, 2.407, 19.352], [5.603, 3.399, 22.517], [3.849, 10.065, 23.004], [7.44, 7.178, 20.62], [9.1, 8.65, 22.519], [4.59, 7.958, 17.402], [0.351, 6.256, 24.527], [5.598, 0.679, 22.715], [7.35, 1.007, 24.526], [0.357, 9.926, 20.934], [10.678, 5.68, 19.102], [5.253, 4.304, 18.488], [9.099, 2.154, 24.101], [3.851, 3.448, 24.475], [2.789, 5.238, 16.158], [2.102, 7.401, 24.105], [2.1, 0.68, 22.715], [0.349, 1.008, 24.528], [3.852, 6.255, 24.526], [2.816, 3.567, 13.936], [5.894, 1.653, 19.937], [9.041, 7.203, 18.796], [0.35, 10.067, 23.004], [3.85, 4.816, 22.999], [8.99, 8.548, 20.393], [4.443, 1.633, 17.303], [5.461, 3.531, 20.383], [2.437, 8.42, 20.319], [3.986, 7.368, 20.669], [3.907, 0.922, 14.589], [7.076, 4.633, 20.574], [5.601, 7.402, 24.101], [2.1, 2.153, 24.103], [0.349, 8.698, 24.479], [5.753, 8.292, 20.412], [0.649, 7.477, 20.075], [5.815, 6.969, 18.633], [9.1, 0.677, 22.713], [4.446, 0.686, 19.196], [5.598, 8.65, 22.516], [7.48, 5.834, 18.959], [1.797, 10.264, 18.98], [5.601, 5.928, 22.711], [1.876, 4.392, 18.641], [7.347, 8.699, 24.476], [4.731, 3.624, 15.817], [7.35, 3.45, 24.477], [0.609, 1.778, 19.94], [0.347, 3.449, 24.474], [0.35, 4.817, 23.0], [9.101, 7.402, 24.104], [9.101, 5.929, 22.713], [3.841, 10.018, 20.802], [1.96, 3.405, 20.439], [3.281, 10.086, 15.034], [6.851, 0.426, 16.271], [1.168, 7.884, 12.706], [10.353, 0.927, 13.494], [2.848, 7.995, 18.223], [1.371, 1.322, 13.274], [0.672, 6.349, 17.291], [0.268, 4.618, 15.367], [9.791, -0.242, 18.853], [10.32, 9.929, 13.383], [9.828, 1.584, 14.746], [8.946, 3.542, 16.141], [4.289, 9.404, 15.95], [1.925, 10.216, 15.638], [3.417, 5.702, 10.57], [7.224, 9.62, 14.205], [3.182, 2.35, 11.752], [0.5, 0.3, 19.648], [5.885, 2.349, 12.248], [7.519, 9.664, 15.752], [1.215, 7.156, 15.021], [6.803, 8.367, 16.348], [0.544, 8.752, 17.041], [9.582, 1.547, 12.234]]}, "run_times": ["melt and quench of 2 cells with the learned potential PET-MAD, 64 runs (168 atoms): 2,144 to 7,727 s each on 4 vCPUs (AMD EPYC, Intel Xeon).", "r²SCAN relaxation, 127 runs (168 atoms): 392 to 2,006 s each on 16 vCPUs (AMD EPYC, Intel Xeon).", "HSE06 single point, 4 runs (168 atoms): 931 to 1,715 s each on 16 vCPUs (AMD EPYC, Intel Xeon)."]}